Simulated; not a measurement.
{"formula": "C12H6Br2Cu2FeN8", "space_group": "C2/c", "property": "electric field gradients and quadrupole couplings", "method": {"name": "r²SCAN+rVV10", "program": "dft", "known_error": "In our tests on 74 crystals, 83 quadrupole couplings of various elements lay typically 10% from the measured ones, and within 25% four times in five, though small ones can be far off."}, "notes": ["The gradients are for atoms at rest. Vzz is the tensor's principal value of largest size. A coupling is the size of eQVzz/h, for the isotope's tabulated quadrupole moment Q (Stone, IAEA, INDC(NDS)-0833, 2021). A site's number counts its element's sites in the structure's order.", "Our tests had no ²H, and no ¹⁴N in a molecule. Where water or a CH₃, NH₃ or NH₄ group turns, a measured coupling is an average, and can be far smaller.", "The remaining notes are on the crystal's structure and ground state.", "r²SCAN+rVV10 puts Cu's and Ag's filled d levels too high, so such a compound's gap is typically 0.6 to 1.1 eV too narrow, and can close."], "caution": "Some of these results are doubtful; see the notes after them.", "structure": {"cell": {"a": 13.172, "b": 9.22, "c": 12.991, "beta": 92.11}, "sites": [["Cu", "8f", 0.0665, 0.1192, 0.6882], ["Fe", "4c", 0.25, 0.25, 0], ["C", "8f", 0.0804, 0.1621, 0.8453], ["C", "8f", 0.1218, 0.3389, 0.5273], ["C", "8f", 0.1393, 0.0403, 0.1397], ["C", "8f", 0.1455, 0.4225, 0.6903], ["C", "8f", 0.1521, 0.4717, 0.489], ["C", "8f", 0.1765, 0.4451, 0.1539], ["N", "8f", 0.119, 0.3116, 0.6277], ["N", "8f", 0.1419, 0.2079, 0.9041], ["N", "8f", 0.1845, 0.1291, 0.0967], ["N", "8f", 0.1821, 0.4209, 0.0521], ["H", "8f", 0.1439, 0.4003, 0.7719], ["H", "8f", 0.1561, 0.4898, 0.4073], ["H", "8f", 0.1994, 0.3578, 0.2052], ["Br", "8f", 0.087, 0.1917, 0.4321]], "relaxed_in": "r²SCAN+rVV10", "starting_structure": "a measured one from the Crystallography Open Database"}, "values": {"sites": {"Cu": {"Vzz_1e21_V_per_m2": -6.49, "asymmetry": 0.61, "Vzz_axis": "towards a neighbouring C", "isotope": "63Cu", "quadrupole_coupling_size_MHz": 34.5, "highest_NQR_line_MHz": 18.3}, "Fe": {"Vzz_1e21_V_per_m2": -3.19, "asymmetry": 0.74}, "C1": {"Vzz_1e21_V_per_m2": -5.18, "asymmetry": 0.17}, "C2": {"Vzz_1e21_V_per_m2": -2.2, "asymmetry": 0.13}, "C3": {"Vzz_1e21_V_per_m2": -5.87, "asymmetry": 0.04}, "C4": {"Vzz_1e21_V_per_m2": -2.89, "asymmetry": 0.94}, "C5": {"Vzz_1e21_V_per_m2": -2.32, "asymmetry": 0.99}, "C6": {"Vzz_1e21_V_per_m2": -2.79, "asymmetry": 0.89}, "N1": {"Vzz_1e21_V_per_m2": -7.27, "asymmetry": 0.16, "isotope": "14N", "quadrupole_coupling_size_MHz": 3.59, "highest_NQR_line_MHz": 2.84}, "N2": {"Vzz_1e21_V_per_m2": -5.17, "asymmetry": 0.24, "isotope": "14N", "quadrupole_coupling_size_MHz": 2.56, "highest_NQR_line_MHz": 2.07}, "N3": {"Vzz_1e21_V_per_m2": -4.75, "asymmetry": 0.02, "isotope": "14N", "quadrupole_coupling_size_MHz": 2.35, "highest_NQR_line_MHz": 1.77}, "N4": {"Vzz_1e21_V_per_m2": -6.26, "asymmetry": 0.37, "isotope": "14N", "quadrupole_coupling_size_MHz": 3.09, "highest_NQR_line_MHz": 2.61}, "H1": {"Vzz_1e21_V_per_m2": 2.81, "asymmetry": 0.09, "isotope": "2H", "quadrupole_coupling_size_MHz": 0.194, "highest_NQR_line_MHz": 0.15}, "H2": {"Vzz_1e21_V_per_m2": 2.94, "asymmetry": 0.08, "isotope": "2H", "quadrupole_coupling_size_MHz": 0.203, "highest_NQR_line_MHz": 0.157}, "H3": {"Vzz_1e21_V_per_m2": 2.83, "asymmetry": 0.09, "isotope": "2H", "quadrupole_coupling_size_MHz": 0.196, "highest_NQR_line_MHz": 0.151}, "Br": {"Vzz_1e21_V_per_m2": 78.8, "asymmetry": 0.14, "isotope": "79Br", "quadrupole_coupling_size_MHz": 588, "highest_NQR_line_MHz": 295}}}, "ground_state": {"method": "r²SCAN+rVV10", "program": "dft", "energy_above_hull_meV_per_atom": 336, "magnetic_order": "none"}, "notes_on_the_results": {"notes": ["By Löwdin's projections, Cu's d orbitals hold 9.63 electrons, and dxy + dx²−y² − (dxz + dyz)/2 − dz² is +0.07, with z along the axis of Vzz. These counts move charge from anions to cations, so they compare only between sites with like neighbours, and to about 0.03 electron. A positive imbalance makes Vzz more positive, but uneven p orbitals, which aren't counted, often outweigh it.", "Where the asymmetry is near 1, Vzz's sign and axis say little.", "The remaining notes are on the crystal's structure and ground state.", "Its volume ends 6% smaller than in the measured structure from which it began."]}, "run_times": {"this_property": ["r²SCAN+rVV10 single point with electric field gradients (62 atoms, 48 k-points): 39 s on 16 vCPUs (AMD EPYC).", "r²SCAN+rVV10 single point (62 atoms, 48 k-points): 62 s on 16 vCPUs (AMD EPYC).", "Together these used 27 vCPU-minutes."]}}